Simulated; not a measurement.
{"formula": "GaGeAsS", "space_group": "P3m1", "property": "Seebeck coefficient against doping and temperature", "of": {"carriers": "electrons"}, "method": {"name": "Boltzmann equation at a constant relaxation time, on HSE06's bands with spin–orbit coupling, as our own script fitted them to its levels and r²SCAN's", "program": "The DFT code and BoltzTraP2 26.3.1", "known_error": "In our only tests with gaps over 1 eV in r²SCAN, on three oxides and TiCoSb, whose gaps reach 2.2 eV, it fell short of all 14 measured coefficients, typically by a third."}, "notes": ["BoltzTraP2 interpolated the bands from 365 k-points that symmetry leaves distinct, and misses further points near the edges by about 2 meV.", "Each mass is that of one parabolic band with as many electrons and the same conductivity or Seebeck coefficient.", "The values without an axis are for grains of all orientations side by side.", "While one sign of carrier conducts, the coefficient depends on how the relaxation time changes with energy, and not on its length. The second set of values has scattering in proportion to the density of states, which in doped crystals missed measurements by more, nearly always falling short, and sometimes had the wrong sign.", "Doping only moves the Fermi level in the static crystal's bands, which is crude at 10²¹ per cm³. Phonon drag and polarons are left out, and whether the crystal can be so doped or so heated isn't calculated.", "The remaining notes are on the crystal's structure and ground state.", "The gap in r²SCAN+rVV10 is typically 20 to 30% too narrow, by our tests."], "caution": "Some of these results are doubtful; see the notes after them.", "values": {"net_doping_per_cm3": [1e+18, 1e+19, 1e+20, 1e+21], "seebeck_coefficient_microvolt_per_K": {"300 K": [-465, -288, -149, -52], "600 K": [-622, -426, -244, -95], "900 K": [-691, -493, -300, -129]}, "seebeck_coefficient_with_scattering_by_density_of_states_microvolt_per_K": {"300 K": [-277, -110, -46, -30], "600 K": [-453, -262, -116, -58], "900 K": [-556, -360, -186, -83]}, "seebeck_coefficient_by_axis_microvolt_per_K": {"a": {"300 K": [-466, -288, -148, -54], "600 K": [-623, -427, -245, -98], "900 K": [-694, -496, -303, -133]}, "c": {"300 K": [-463, -288, -152, -45], "600 K": [-620, -424, -241, -85], "900 K": [-683, -486, -292, -117]}}, "conductivity_over_relaxation_time_1e18_per_ohm_m_s": {"300 K": [0.11, 1.1, 9.6, 73], "600 K": [0.09, 0.89, 8.5, 69], "900 K": [0.078, 0.78, 7.6, 66]}, "conductivity_over_relaxation_time_by_axis_1e18_per_ohm_m_s": {"a": {"300 K": [0.12, 1.2, 10, 79], "600 K": [0.096, 0.96, 9.1, 76], "900 K": [0.085, 0.84, 8.3, 73]}, "c": {"300 K": [0.097, 0.93, 8.2, 62], "600 K": [0.077, 0.76, 7.3, 57], "900 K": [0.065, 0.65, 6.3, 52]}}, "undoped_seebeck_coefficient_microvolt_per_K": {"900 K": -173}, "undoped_seebeck_coefficient_with_scattering_by_density_of_states_microvolt_per_K": {"900 K": 194}, "undoped_seebeck_coefficient_by_axis_microvolt_per_K": {"a": {"900 K": -689}, "c": {"900 K": 347}}, "undoped_conductivity_over_relaxation_time_1e18_per_ohm_m_s": {"900 K": 0.00093}, "undoped_conductivity_over_relaxation_time_by_axis_1e18_per_ohm_m_s": {"a": {"900 K": 0.0007}, "c": {"900 K": 0.0014}}, "undoped_carriers_of_each_sign_per_cm3": {"900 K": 6600000000000000.0}, "fermi_level_above_the_conduction_band_bottom_eV": {"300 K": [-0.04, 0.02, 0.1, 0.26], "600 K": [-0.2, -0.07, 0.06, 0.25], "900 K": [-0.38, -0.2, -0.01, 0.23]}, "conductivity_mass_in_electron_masses": {"300 K": [0.25, 0.26, 0.29, 0.39], "600 K": [0.31, 0.32, 0.33, 0.41], "900 K": [0.36, 0.36, 0.37, 0.43]}, "seebeck_mass_in_electron_masses": {"300 K": [0.8, 0.92, 1.3, 1.7], "600 K": [1.4, 1.4, 1.5, 1.7], "900 K": [1.5, 1.5, 1.6, 1.6]}, "highest_power_factor_over_relaxation_time_1e10_W_per_m_K2_s": {"300 K": 27, "600 K": 70, "900 K": 110}, "doping_at_that_power_factor_per_cm3": {"300 K": 3e+20, "600 K": 5e+20, "900 K": 7e+20}, "seebeck_coefficient_at_that_power_factor_microvolt_per_K": {"300 K": -95, "600 K": -138, "900 K": -155}, "with_a_coefficient_of_at_least_100_microvolt_per_K": {"highest_power_factor_over_relaxation_time_1e10_W_per_m_K2_s": {"300 K": 26}, "doping_at_that_power_factor_per_cm3": {"300 K": 3e+20}, "seebeck_coefficient_at_that_power_factor_microvolt_per_K": {"300 K": -100}}, "gap_of_these_bands_eV": 1.5}, "structure": {"cell": {"a": 3.701, "c": 7.781}, "sites": [["Ga", "1a", 0, 0, 0], ["Ge", "1a", 0, 0, 0.3117], ["As", "1b", "1/3", "2/3", 0.4587], ["S", "1c", "2/3", "1/3", 0.8719]], "relaxed_in": "r²SCAN+rVV10", "starting_structure": "a calculated one from the Alexandria database"}, "ground_state": {"method": "r²SCAN+rVV10", "program": "dft", "energy_above_hull_meV_per_atom": 42, "magnetic_order": "none"}, "notes_on_the_results": {"notes": ["The bands are r²SCAN's, corrected by a fit to HSE06's own levels at 62 k-points. Near the edges the fit misses a point that is left out of it by about 3 meV, on average.", "The bands have a gap of 1.50 eV, against a gap of 1.15 eV in r²SCAN with spin–orbit coupling.", "Within 0.3 eV of their bottom, the conduction bands have minima at A (one valley), at M (3 valleys, 0.05 eV higher) and at L (3 valleys, 0.13 eV higher). Valleys with a barrier of under 15 meV between them count as one.", "The undoped values hang on the gap, and the coefficient above all on the assumption that electrons and holes have the same relaxation time. At 900 K the two sets disagree even in its sign, so the bands alone don't settle it. At 900 K they hold only for a perfect crystal, since a real one's defects can outnumber so few carriers. At 300 and 600 K the gap is too wide for the sums to give them.", "The highest power factor is sought among the dopings of 10¹⁷ to 10²¹ per cm³ that give the coefficient the carriers' own sign, and leave the Fermi level within 0.5 eV of the gap. At 300 K its coefficient is under 100 μV/K in size, so the carriers' own conduction of heat would leave a poor thermoelectric."]}, "run_times": {"this_property": ["r²SCAN single point, 2 runs (4 atoms): 5 s (108 k-points) and 8 s (500 k-points) on 4 vCPUs (AMD EPYC).", "r²SCAN single point with band energies, 3 runs (4 atoms, 108 k-points): from 6 s (bands at 8 k-points) to 8 s (bands at 15 k-points) on 4 vCPUs (AMD EPYC), summing to 22 s.", "r²SCAN+SOC single point with band energies, 3 runs (4 atoms, 108 k-points): from 8 s (bands at 14 k-points) to 22 s (bands at 58 k-points) on 4 vCPUs, summing to 39 s.", "r²SCAN+SOC single point with band energies, 2 runs (4 atoms, 108 k-points): 12 s (bands at 171 k-points) and 12 s (bands at 175 k-points) on 16 vCPUs (AMD EPYC).", "Gaussian-process model of a hybrid's correction to the bands, 3 runs: 1 to 2 s each on 4 vCPUs (AMD EPYC), summing to 4 s.", "HSE06+SOC single point with band energies, 2 runs (4 atoms, 72 k-points, light settings): 42 s (bands at 20 k-points) and 69 s (bands at 28 k-points) on 16 vCPUs (AMD EPYC).", "BoltzTraP2, band interpolation and Boltzmann transport (4 atoms, 12 bands, 365 irreducible k-points): 10 s on 4 vCPUs (AMD EPYC).", "BoltzTraP2, band interpolation and search for valleys (4 atoms, 12 bands, 365 irreducible k-points): 6 s on 4 vCPUs (AMD EPYC).", "Together these used 42 vCPU-minutes."]}}